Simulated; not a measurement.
{"formula": "Ba3CrN3", "space_group": "Cmcm", "property": "plasma frequency and Fermi velocity", "method": {"name": "r²SCAN", "program": "The DFT code and BoltzTraP2 26.3.1", "known_error": "In our tests on 28 metals, its plasma frequencies missed the measured ones by 13% in the median and were mostly too high, most of all in the magnets Fe and FeSn, at 1.7 and 2.6 times the measured."}, "notes": ["BoltzTraP2 interpolated the bands from 2037 irreducible k-points. The sums over the Fermi surface are at 300 K, without spin–orbit coupling. The plasma frequency is Drude's, unscreened. All electrons are taken to have one mean free path λ, which isn't calculated. Correlations that make electrons heavier are left out.", "These are the figures of the magnetic order that is given, and can change much with that order."], "caution": "The crystal's structure or ground state is in some doubt; see the notes after the results.", "values": {"plasma_frequency_eV": 1.25, "rms_fermi_velocity_1e5_m_per_s": 1.9, "resistivity_times_mean_free_path_1e-16_ohm_m2": 66.1, "lowest_plasma_frequency_eV": 1.14, "highest_plasma_frequency_eV": 1.37, "resistivity_times_mean_free_path_along_best_axis_1e-16_ohm_m2": 57.2, "resistivity_times_mean_free_path_along_worst_axis_1e-16_ohm_m2": 75.1}, "structure": {"cell": {"a": 9.045, "b": 11.136, "c": 5.839}, "sites": [["Ba", "4c", 0, 0.1105, 0.25], ["Ba", "8g", 0.1999, 0.3823, 0.25], ["Cr", "4c", 0, 0.7067, 0.25], ["N", "4c", 0, 0.8659, 0.25], ["N", "8g", 0.1718, 0.6375, 0.25]], "relaxed_in": "r²SCAN", "starting_structure": "a guess, made by putting other elements into another crystal's structure, and relaxing or resizing it with learned potentials"}, "ground_state": {"method": "r²SCAN", "program": "dft", "energy_above_hull_meV_per_atom": 125, "magnetic_order": "antiferromagnetic", "kind_of_order_is_decided_in_this_method": false}, "notes_on_the_results": {"notes": ["The plasma frequency is 1.37 eV along c, 1.23 along a and 1.14 along b, with a root mean square of 1.25. On their own k-mesh, these sums have 0.35 states per eV and atom at the Fermi level.", "The resistivity times λ is 57.2 × 10⁻¹⁶ Ω m² along c, 68.7 along a and 75.1 along b, with a harmonic mean of 66.1.", "The remaining notes are on the crystal's structure and ground state.", "The crystal lies 125 meV per atom above another structure of this formula, one from the Materials Project in space group P6_3/m.", "The magnetic order is undecided, since the lowest states are too close to rank with confidence. DFT often gives a metal weak moments that the real one lacks, so this one's may not be real."]}, "run_times": {"this_property": ["r²SCAN single point with band energies, 14 runs (28 atoms, 144 k-points, spin-polarised): from 69 s (bands at 105 k-points) to 7.5 min (bands at 408 k-points) on 16 vCPUs, summing to 51 min.", "BoltzTraP2, band interpolation and Boltzmann transport, 5 runs (28 atoms, 14 bands): from 3 s (44 irreducible k-points) to 18 s (2,037 irreducible k-points) on 4 vCPUs (AMD EPYC), summing to 33 s.", "Together these used 14 vCPU-hours."]}}